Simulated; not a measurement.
{"formula": "LaHCl2", "space_group": "P6_3/mmc", "property": "relaxed structure and formation energy", "method": {"name": "r²SCAN+rVV10", "program": "dft", "known_error": "On layered crystals in our tests, it missed measured formation enthalpies by 0.08 eV per atom and volumes by 1.9% on average. Its competing phases and elements may have used any of our builds. Put on one zero, their energies agreed within 0.13 meV per atom in nine of ten, but about one magnetic run in fifty ended in another state."}, "notes": ["A learned potential took the relaxation's first steps, and DFT finished it. No distortion of lower symmetry was looked for, except any that an order of spins or orbitals brings, so the crystal may be unstable against one.", "The hull is built from a list of measured and predicted phases of these elements, in the same method. Most of those were relaxed by a learned potential and then loosely by DFT, which in a few left the potential's cell as it was.", "The formation energy leaves out zero-point energy, which matters with so much hydrogen.", "The formation energy is relative to double hcp La, H₂ molecules and Cl₂ molecules.", "Our list of phases has no other structure of this formula, so none was compared.", "The gap of a halide in r²SCAN+rVV10 is typically 25 to 35% too narrow, by our tests."], "values": {"formation_energy_eV_per_atom": -2.167, "energy_above_hull_meV_per_atom": 0, "cohesive_energy_eV_per_atom": 4.46, "band_gap_eV": 4.64, "gap_is_direct": false, "least_direct_gap_eV": 4.83, "density_g_per_cm3": 3.87, "volume_Å3_per_atom": 22.61, "magnetic_order": "none", "dimensions_of_bonding": 2, "is_polar": false, "nearest_neighbours_Å": {"La–H": 2.33, "La–Cl": 2.93}, "neighbours": {"La": "3 H at 2.33 Å and 6 Cl at 2.93 Å", "H": "3 La at 2.33 Å", "Cl": "3 La at 2.93 Å"}, "lowest_mixture_of_other_formulas": [{"formula": "LaCl3", "space_group": "P6_3/m", "share_of_atoms": 0.5, "formation_energy_eV_per_atom": -2.871, "structure_is_from": "the Materials Project"}, {"formula": "LaH2Cl", "space_group": "R-3m", "share_of_atoms": 0.5, "formation_energy_eV_per_atom": -1.45, "structure_is_by_analogy": true}], "energy_above_that_mixture_meV_per_atom": -7}, "structure": {"cell": {"a": 4.033, "c": 12.839}, "sites": [["La", "2b", 0, 0, 0.25], ["H", "2c", "1/3", "2/3", 0.25], ["Cl", "4f", "1/3", "2/3", 0.6116]], "relaxed_in": "r²SCAN+rVV10", "before_relaxation": {"source": "a calculated one, made by putting other elements into a structure from the Materials Project or the Crystallography Open Database and relaxing it with the learned potential PET-OMat", "space_group": "P6_3/mmc", "cell": {"a": 4.057, "c": 14.108}, "sites": [["La", "2b", 0, 0, 0.25], ["H", "2c", "1/3", "2/3", 0.25], ["Cl", "4f", "1/3", "2/3", 0.6241]]}}, "notes_on_the_results": {"notes": ["Through its 3 H and 6 Cl, La shares faces with 6 La.", "The strongest bonds, judged by their lengths, form layers, and the shortest contact between those is Cl–Cl at 3.69 Å.", "No moments survive from a start with parallel spins.", "The band gap is indirect, from a point near k = (0.2, 0, 0) to K. The least direct gap lies at Γ. Here k is in the reciprocal axes of the conventional cell."]}, "run_times": {"relaxation_and_ground_state": ["The learned potential PET-MAD, first guess at the structure, which DFT may not use (8 atoms): 16 s on 4 vCPUs (AMD EPYC).", "r²SCAN+rVV10 single point (8 atoms, 72 k-points, spin-polarised): 5 s on 4 vCPUs (AMD EPYC).", "r²SCAN+rVV10 relaxation (8 atoms, 72 k-points, 8 steps): 9 s on 4 vCPUs (AMD EPYC).", "r²SCAN+rVV10 relaxation (8 atoms, 243 k-points, 2 steps): 5 s on 16 vCPUs (AMD EPYC).", "r²SCAN+rVV10 single point with band energies, 2 runs (8 atoms, 72 k-points): 7 s (bands at 27 k-points) and 8 s (bands at 50 k-points) on 4 vCPUs (AMD EPYC).", "Together these used 4.3 vCPU-minutes."]}}